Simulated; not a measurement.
{"material": "amorphous Al₅₄Hf₄₆ oxynitride with 44% N", "nominal_atomic_percent": {"Al": 22.33, "Hf": 19.02, "N": 25.8, "O": 32.84}, "how_its_cells_were_made": "The learned potential PET-MAD-S 1.6 cooled 6 melts of about 100 atoms (starting temperature 4100 to 4500 K) at 91 to 99 K/ps, with its pressure corrected to DFT's, to 45% of their starting temperature, and then to 300 K in a few ps. VASP, in r²SCAN+rVV10 without spin, then relaxed each glass's atoms and volume at 0 K. Springs kept the hot anions from pairing. So fast a quench leaves more disorder than a real glass has, and the composition may really crystallise or unmix.", "cell": "Number 1 of 6. One cell's values scatter about the glass's.", "atoms_in_the_cell": {"Al": 22, "Hf": 19, "N": 26, "O": 32}, "structure": {"method": "A learned potential's quench, last relaxed in r²SCAN+rVV10 by our DFT code.", "cubic_cell_side_angstrom": 10.547, "positions_angstrom": {"Al": [[1.5, 2.59, 5.01], [9.72, 5.66, 1.64], [8.81, 1.46, 8.21], [7.68, 1.12, 10.44], [3.51, 5.52, 1.24], [7.93, 6.9, 10.18], [3.95, 9.82, 1.16], [10.46, 7.86, 7.58], [6.5, 0.17, 2.64], [6.26, 8.92, 0.26], [6.1, 5.54, 5.88], [4.12, 2.99, 7.1], [4.13, 1.29, 4.95], [1.25, 0.29, 8.29], [7.95, 7.79, 5.51], [9.09, 3.93, 10.28], [6.17, 2.64, 3.56], [3.81, 2.06, 1.66], [5.85, 7.83, 7.88], [1.66, 7.46, 2.01], [10.05, 10.4, 6.02], [2.85, 3.09, 9.83]], "Hf": [[6.79, 5.9, 2.42], [1.82, 9.97, 3.56], [8.8, 5.5, 7.16], [1.22, 0.64, 0.67], [9.38, 1.03, 2.88], [4.67, 0.43, 8.82], [3.01, 5.67, 7.5], [9.13, 8.47, 2.76], [9.64, 9.05, 10.3], [1.1, 3.35, 2.13], [4.96, 8.16, 3.8], [0.65, 5.83, 9.68], [6.7, 10.54, 6.03], [8.84, 3.76, 4.46], [0.77, 3.18, 7.88], [0.5, 6.27, 4.71], [2.7, 8.43, 6.47], [3.59, 4.97, 4.59], [2.64, 8.29, 9.53]], "N": [[2.27, 1.32, 2.39], [4.03, 7.51, 7.79], [0.2, 4.52, 0.68], [10.45, 1.23, 7.25], [9.74, 7.0, 6.11], [0.65, 7.94, 3.59], [3.14, 3.68, 1.05], [1.0, 9.59, 9.68], [3.4, 9.12, 4.68], [9.39, 7.34, 9.03], [8.07, 7.01, 3.69], [9.88, 4.58, 8.64], [5.31, 6.11, 4.2], [10.36, 1.96, 1.38], [2.33, 3.28, 6.52], [2.37, 9.15, 1.66], [1.51, 7.17, 8.18], [8.2, 2.57, 9.55], [8.14, 5.39, 0.7], [5.47, 9.3, 2.03], [2.11, 4.54, 8.96], [7.99, 8.32, 0.9], [2.35, 6.37, 5.65], [7.03, 6.79, 6.87], [4.64, 4.7, 6.6], [1.51, 1.84, 9.39]], "O": [[2.73, 6.14, 2.75], [7.1, 4.11, 3.17], [2.4, 1.03, 4.96], [4.26, 2.5, 8.83], [7.66, 1.39, 6.92], [8.79, 0.03, 9.4], [4.42, 9.1, 10.11], [7.86, 2.01, 4.06], [7.54, 4.43, 5.87], [4.58, 2.99, 4.36], [0.72, 9.3, 6.78], [10.15, 4.32, 5.96], [2.44, 6.69, 0.29], [5.14, 6.13, 1.35], [6.31, 8.66, 5.09], [10.04, 4.98, 3.25], [4.76, 1.35, 6.63], [10.47, 10.46, 4.31], [10.53, 7.21, 1.18], [1.94, 3.96, 3.93], [5.48, 1.81, 2.15], [10.22, 9.96, 1.62], [2.94, 10.08, 7.99], [8.52, 9.47, 6.12], [7.99, 9.96, 3.44], [7.75, 0.93, 1.59], [6.26, 0.12, 10.08], [5.68, 0.63, 4.3], [10.47, 2.47, 4.08], [5.82, 9.66, 7.62], [6.44, 7.61, 9.54], [3.7, 0.84, 0.27]]}}, "density": {"method": "The volume that VASP's r²SCAN+rVV10 gave after the learned potential's quench.", "known_error": "It was 4% from the measured density (root mean square) in 45 oxide glasses and dense films.", "g_per_cm3": 6.88}, "thermal_conductivity": {"method": "Calculated by the harmonic theory of Allen and Feldman, in r²SCAN+rVV10 without spin, by our plane-wave PAW DFT code. That relaxed the cell's atoms again at its volume, to 0.003 eV/Å, and found its force constants by perturbation theory, at 500 eV and Γ. They were interpolated to 4×4×4 wavevectors, with the long-ranged forces of the Born charges. A mode's diffusivity sums its couplings to the others by the heat flux, and we gave that sum's delta function a Gaussian's standard deviation of 1.4 meV, which is four spacings of the lower half of the modes. The modes have Bose–Einstein statistics, and the structure is frozen at every temperature. Anharmonicity, the long free paths of sound waves, any electrons' heat and a film's interfaces are left out.", "known_error": "It usually reads low, and it failed its check on films. For about 55 bulk oxide glasses at room temperature, it gave a median 0.8 of the measured value, and 0.65 to 1.1 for eight in ten. About a quarter of those were measured as diffusivities, which we multiplied by our own heat capacities. For 19 oxide and nitride films the median was 0.8 too, but that range was 0.5 to 1.6, and it predicted the changes between one laboratory's films no better than assuming none. In–Zn and In–Ga–Zn oxides read 0.45 to 0.75, and no oxide of Hf or Zr could be checked. Other temperatures are nearly unchecked, and the cold values can be much lower still, as Si₃N₄'s was at 100 K.", "at_300_k_w_per_m_k": 0.818, "along_x_y_and_z_at_300_k_w_per_m_k": [0.839, 0.822, 0.792], "by_temperature_w_per_m_k": {"100 K": 0.342, "150 K": 0.501, "200 K": 0.635, "250 K": 0.739, "300 K": 0.818, "400 K": 0.92, "500 K": 0.98, "600 K": 1.02}}, "dielectric_response": {"method": "Perturbation theory in r²SCAN+rVV10 by our DFT code, on a shifted 2×2×2 mesh, with the ions' part from the harmonic modes at Γ. One soft mode can dominate that part in a cell.", "known_error": "These weren't themselves checked against measurements. In 356 oxide cells both constants were a median 2% above those of a method in VASP, whose static constant erred by about 25% against measured oxides. That one was 1.6 to 1.8 times too high for five of nine films with much La or Zr, and only 0.4 to 0.6 of the four highest measured constants, those of Nb₂O₅, SrTa₂O₆, LaLuO₃ and a bismuth borate.", "electronic_dielectric_constant": 4.74, "static_dielectric_constant": 17.1, "mean_born_charges_e": {"Al": 2.84, "Hf": 4.53, "N": -2.84, "O": -2.34}}, "run_times": ["r²SCAN+rVV10 relaxation, perturbation theory with a field and Allen–Feldman sums in our DFT code (99 atoms): 562 s on 16 vCPUs (AMD EPYC)."]}